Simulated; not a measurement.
{"formula": "GaSn5", "space_group": "Cmmm", "property": "optical response and colour of a metal", "method": {"name": "r²SCAN", "program": "dft", "known_error": "In our tests on 21 metals, its reflectance near 633 nm missed the measured one by 4 percentage points in the median, but by 19 to 28 in copper, TiN and AuAl₂, and in an earlier test by 38 in VN."}, "notes": ["The spectrum is that of independent particles, without local fields or spin–orbit coupling. The free electrons' damping isn't calculated, but taken as 0.1 eV. The transitions between bands are smeared by 0.1 eV, and their lifetimes, which would smooth peaks and dips, are left out.", "A reflectance is a flat surface's at normal incidence, and the colour is that of its mirror reflection in daylight. They and ε are means over polarisations. The film is free-standing and has that mean ε, and the sunlight is AM1.5G. The sphere is far smaller than the wavelength, and a value for a range is a mean over photon energy. The dip is the lowest clear local minimum from 390 to 750 nm, and its place is only rough.", "The lowest plasmon is taken as the first energy at which ε₁ rises through zero with an ε₂ under 2, or under 5 if that zero is sharp. The strongest peak of energy loss can lie far higher. Over 8 eV ε₁ often grazes zero, so the plasmon can be many eV wide, and another zero could have counted. Its energy hasn't been tested against measurement.", "The remaining notes are on the crystal's structure and ground state.", "r²SCAN puts grey tin, the reference for Sn, about 0.1 eV per atom too far below white tin, the metal (against the real difference in Mehl et al., arXiv:2010.07168). So a metal's formation energy can be about 0.1 eV too high for each Sn atom, as our fit to measured intermetallics also finds, with a wide scatter. That changes its energy above the hull only where elemental Sn is a competing phase."], "structure": {"cell": {"a": 5.175, "b": 14.538, "c": 4.115}, "sites": [["Ga", "2a", 0, 0, 0], ["Sn", "2c", 0.5, 0, 0.5], ["Sn", "4i", 0, 0.324, 0], ["Sn", "4j", 0, 0.1488, 0.5]], "relaxed_in": "r²SCAN", "starting_structure": "a calculated one from the Alexandria database"}, "values": {"unscreened_plasma_energy_of_free_electrons_eV": 10.07, "least_unscreened_plasma_energy_over_polarisations_eV": 9.63, "polarisation_of_plasmon_and_onset": "none, as they are those of the mean ε", "lowest_plasmon_eV": 13.42, "interband_onset_eV": null, "reflectance_percent": {"450 nm": 87, "550 nm": 86, "633 nm": 84, "650 nm": 83}, "permittivity_at_633_nm": {"ε1": -41, "ε2": 32}, "dip_in_reflectance": {"wavelength_nm": 740, "reflectance_percent": 80}, "interband_ε2": {"0.5 eV": 121, "0.75 eV": 55, "1 eV": 32, "1.25 eV": 25, "1.5 eV": 29, "2 eV": 28, "3 eV": 7.8, "5 eV": 1.3}, "plasmonic_quality_−ε1/ε2_at_633_nm": 1.3, "colour_CIELAB": {"L*": 94, "a*": -1, "b*": -1, "C*": 2}, "sunlight_absorbed_by_an_opaque_piece_percent": 12, "daylight_through_a_10_nm_film_percent": 9, "width_of_hyperbolic_range_eV": 0.0, "absorption_of_a_small_sphere_in_water_um2_per_um3": {"400 to 700 nm": 3.9, "700 to 1350 nm": 1.4}, "mean_interband_ε2_from_800_to_2500_nm": 44}, "ground_state": {"method": "r²SCAN", "program": "dft", "energy_above_hull_meV_per_atom": 224, "magnetic_order": "none"}, "notes_on_the_results": {"notes": ["The free electrons' plasma energy is 10.07 eV (10.0 along a, 10.6 along b and 9.6 along c). With the transitions between bands, the lowest plasmon lies at 13.42 eV, where the mean ε₁ rises through zero and ε₂, with the free electrons' part, is 0.14.", "Up to 8 eV, the mean ε₂ of the transitions between bands has a local peak of 37 at 1.8 eV. It is already over 1 at 0.3 eV, the lowest energy that is looked at, so no onset is given. A clear window, in which it stays under 1 just above the plasmon, is looked for only where the plasmon lies under 5 eV.", "At 633 nm, by axis, ε is −43 + 33i along a, −48 + 24i along b and −31 + 39i along c. Depending on the polarisation, it reflects 84% along a, 89% along b and 79% along c, a contrast of 10 points.", "The absorption of a small sphere of it in water has no strong, clear peak between 0.5 and 5 eV, but rises to 42 μm² per μm³ by 5 eV. The sphere's plasmon needs ε₁ near −3.5 and a small ε₂."]}, "run_times": {"this_property": ["r²SCAN single point with independent-particle optics (6 atoms, 384 k-points, 192-point k-mesh for the optics, 90 bands, k·p interpolation between the k-points): 49 s on 4 vCPUs (AMD EPYC)."]}}